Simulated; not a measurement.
{"material": "amorphous Al₅₀Si₅₀ oxynitride with 35% N", "nominal_atomic_percent": {"Al": 20.09, "N": 20.94, "O": 38.89, "Si": 20.09}, "how_its_cells_were_made": "The learned potential PET-MAD-S 1.6 cooled 6 melts of about 102 atoms (starting temperature 3800 to 4300 K) at 84 to 94 K/ps, with its pressure corrected to DFT's, to 45% of their starting temperature, and then to 300 K in a few ps. VASP, in r²SCAN+rVV10 without spin, then relaxed each glass's atoms and volume at 0 K. Springs kept the hot anions from pairing. So fast a quench leaves more disorder than a real glass has, and the composition may really crystallise or unmix.", "cell": "Number 6 of 6. One cell's values scatter about the glass's.", "atoms_in_the_cell": {"Al": 20, "N": 22, "O": 39, "Si": 21}, "structure": {"method": "A learned potential's quench, last relaxed in r²SCAN+rVV10 by our DFT code.", "cubic_cell_side_angstrom": 10.497, "positions_angstrom": {"Al": [[5.98, 5.81, 4.28], [0.16, 3.58, 5.38], [5.45, 3.14, 4.4], [1.58, 6.91, 6.08], [4.65, 0.3, 4.51], [0.02, 3.79, 9.91], [7.96, 1.76, 0.28], [6.06, 7.13, 10.0], [3.97, 2.1, 1.44], [9.73, 0.36, 5.93], [5.42, 9.06, 7.53], [3.77, 4.74, 0.45], [2.26, 8.42, 1.31], [5.43, 8.2, 2.39], [6.63, 9.29, 5.13], [8.89, 2.4, 7.92], [7.76, 9.45, 0.97], [2.42, 1.99, 4.84], [6.28, 6.61, 7.02], [2.41, 4.06, 3.3]], "N": [[5.09, 1.74, 3.27], [7.69, 0.69, 1.95], [3.82, 4.61, 7.68], [5.96, 8.65, 0.63], [5.6, 10.49, 6.13], [7.48, 1.25, 7.85], [5.16, 0.75, 0.87], [2.16, 7.93, 4.61], [3.69, 3.6, 4.79], [7.6, 6.09, 9.82], [1.14, 2.96, 4.03], [5.12, 7.08, 8.43], [7.28, 3.47, 0.8], [2.9, 0.27, 4.64], [6.5, 5.21, 5.87], [5.79, 9.68, 3.43], [9.58, 10.12, 7.67], [10.35, 2.09, 6.73], [8.28, 6.52, 7.11], [3.09, 9.47, 0.09], [0.05, 7.7, 6.61], [2.8, 5.94, 9.91]], "O": [[4.02, 3.17, 10.08], [8.65, 0.89, 4.62], [2.34, 1.51, 1.63], [0.72, 10.48, 0.21], [9.45, 7.96, 9.14], [1.34, 8.84, 8.69], [9.29, 2.5, 9.75], [2.12, 5.75, 3.06], [9.2, 4.5, 5.31], [9.08, 6.96, 4.3], [8.59, 8.23, 1.89], [5.42, 5.55, 0.41], [8.45, 4.05, 7.73], [8.47, 5.49, 2.24], [4.83, 10.05, 8.83], [4.38, 6.36, 4.27], [5.81, 7.98, 6.02], [6.44, 2.51, 5.67], [1.0, 7.33, 0.83], [8.28, 8.97, 5.54], [6.37, 4.32, 3.32], [8.64, 2.94, 3.01], [1.55, 9.59, 2.56], [2.76, 7.06, 7.3], [6.14, 3.98, 8.9], [0.41, 10.03, 4.99], [2.39, 2.55, 6.62], [3.58, 3.82, 1.93], [10.31, 5.6, 9.32], [0.86, 4.56, 0.74], [4.84, 2.06, 7.71], [6.66, 7.07, 3.17], [7.08, 8.96, 8.21], [10.24, 1.01, 2.35], [1.18, 3.27, 8.78], [3.66, 7.77, 2.28], [1.58, 5.01, 6.01], [1.95, 0.8, 8.49], [8.12, 0.02, 10.07]], "Si": [[10.4, 8.69, 7.99], [9.06, 7.58, 5.83], [8.05, 10.23, 8.39], [3.04, 6.91, 3.62], [1.27, 2.07, 7.75], [5.99, 0.62, 2.37], [4.75, 9.89, 10.41], [8.91, 6.47, 8.82], [7.7, 4.06, 2.35], [6.74, 4.68, 10.23], [1.12, 0.51, 1.7], [1.77, 9.56, 4.33], [1.86, 10.08, 9.57], [4.67, 3.39, 8.58], [3.59, 6.24, 8.37], [1.18, 5.99, 10.49], [6.12, 1.47, 6.85], [8.86, 1.33, 3.11], [8.34, 6.99, 2.86], [8.09, 4.88, 6.39], [2.98, 4.12, 6.28]]}}, "density": {"method": "The volume that VASP's r²SCAN+rVV10 gave after the learned potential's quench.", "known_error": "It was 4% from the measured density (root mean square) in 45 oxide glasses and dense films.", "g_per_cm3": 2.96}, "thermal_conductivity": {"method": "Calculated by the harmonic theory of Allen and Feldman, in r²SCAN+rVV10 without spin, by our plane-wave PAW DFT code. That relaxed the cell's atoms again at its volume, to 0.003 eV/Å, and found its force constants by perturbation theory, at 500 eV and Γ. They were interpolated to 4×4×4 wavevectors, with the long-ranged forces of the Born charges. A mode's diffusivity sums its couplings to the others by the heat flux, and we gave that sum's delta function a Gaussian's standard deviation of 1.6 meV, which is four spacings of the lower half of the modes. The modes have Bose–Einstein statistics, and the structure is frozen at every temperature. Anharmonicity, the long free paths of sound waves, any electrons' heat and a film's interfaces are left out.", "known_error": "It usually reads low, and it failed its check on films. For about 55 bulk oxide glasses at room temperature, it gave a median 0.8 of the measured value, and 0.65 to 1.1 for eight in ten. About a quarter of those were measured as diffusivities, which we multiplied by our own heat capacities. For 19 oxide and nitride films the median was 0.8 too, but that range was 0.5 to 1.6, and it predicted the changes between one laboratory's films no better than assuming none. In–Zn and In–Ga–Zn oxides read 0.45 to 0.75, and no oxide of Hf or Zr could be checked. Other temperatures are nearly unchecked, and the cold values can be much lower still, as Si₃N₄'s was at 100 K.", "cautions": ["Some of these results are doubtful; see the notes after them."], "at_300_k_w_per_m_k": 1.25, "along_x_y_and_z_at_300_k_w_per_m_k": [1.16, 1.4, 1.19], "by_temperature_w_per_m_k": {"100 K": 0.506, "150 K": 0.781, "200 K": 0.986, "250 K": 1.14, "300 K": 1.25, "400 K": 1.4, "500 K": 1.49, "600 K": 1.55}, "notes_on_the_results": {"cautions": ["In this cell, halving or doubling the Gaussian changes the value at 100 K by 10%."]}}, "dielectric_response": {"method": "Perturbation theory in r²SCAN+rVV10 by our DFT code, on a shifted 2×2×2 mesh, with the ions' part from the harmonic modes at Γ. One soft mode can dominate that part in a cell.", "known_error": "These weren't themselves checked against measurements. In 356 oxide cells both constants were a median 2% above those of a method in VASP, whose static constant erred by about 25% against measured oxides. That one was 1.6 to 1.8 times too high for five of nine films with much La or Zr, and only 0.4 to 0.6 of the four highest measured constants, those of Nb₂O₅, SrTa₂O₆, LaLuO₃ and a bismuth borate.", "electronic_dielectric_constant": 3.15, "static_dielectric_constant": 8.14, "mean_born_charges_e": {"Al": 2.73, "N": -2.22, "O": -1.87, "Si": 3.2}}, "run_times": ["r²SCAN+rVV10 relaxation, perturbation theory with a field and Allen–Feldman sums in our DFT code (102 atoms): 304 s on 16 vCPUs (AMD EPYC)."]}